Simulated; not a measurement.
{"formula": "Y4InS2", "space_group": "Cmcm", "property": "orbital make-up of the electronic states", "method": {"name": "r²SCAN+rVV10, with Löwdin's projections of the states", "program": "our DFT code", "known_error": "In our tests on 61 crystals, our DFT code and VASP agreed within 0.05 eV on a centre and 1 point on a share nine times in ten, but another choice of orbitals often changes a share by 10 to 60% of itself, and typically moves a centre by 0.1 eV, or by 0.3 for an early metal's d and 0.7 for a metal's p."}, "notes": ["Our DFT code projects the states on free atoms' orbitals, made orthogonal by Löwdin's method, and our own script averages over energy, so counts and shares are approximate.", "A shell's centre is the mean energy of the middle 80% of its filled states, over all its element's atoms, and its marks are the means around their 10% and 90% points. Its count includes its share of the bonds, so a formally empty shell has one too.", "Energies are from the Fermi level, and states are counted down to −17 eV. A shell may have gaps between its marks, so its centre is a mean and needn't be a level. Weight in a distant band can pull a mark far out, and the centre too.", "Densities of states are of both spins, and are converged to about 5%, except beside narrow peaks and in dips. Those at the Fermi level are averaged over about 0.1 eV, so beside a steep edge they take in its tail.", "The rest of the states lies in shells that aren't named, such as most elements' outer s, or in no orbital, as between the atoms. Most metals' empty p shells aren't projected on, so their neighbours' counts and shares take in part of that weight.", "The d shell of Y is wide enough to take in part of the neighbours' states, so its weight in the filled states and at the Fermi level can be too high.", "These states are calculated without spin–orbit coupling, which would split In 5p."], "values": {"filled_shells": {"Y 4d": {"electrons_per_atom": 2.1, "centre_eV": -2.45, "lower_mark_eV": null, "upper_mark_eV": -0.2}, "In 5s": {"electrons_per_atom": 1.2, "centre_eV": -5.58, "lower_mark_eV": -6.6, "upper_mark_eV": -4.5}, "In 5p": {"electrons_per_atom": 2.6, "centre_eV": -1.55, "lower_mark_eV": -3.1, "upper_mark_eV": -0.8}, "S 3p": {"electrons_per_atom": 4.6, "centre_eV": -5.22, "lower_mark_eV": -6.1, "upper_mark_eV": -4.5}}, "states_at_the_fermi_level_per_eV_per_atom": 0.61, "mean_states_per_eV_per_atom_in_ranges_from_the_fermi_level": {"−1.5 to 0 eV": 0.6, "−0.3 to 0 eV": 0.67, "0 to 0.3 eV": 0.54, "0 to 1.5 eV": 0.54}, "shares_at_the_fermi_level_percent": {"Y 4d": 84, "In 5p": 5, "S 3p": 3, "the rest": 9}, "states_at_the_fermi_level_per_eV_per_atom_of_its_element": {"Y 4d": 0.89, "In 5s": 0.011, "In 5p": 0.2, "S 3p": 0.055}}, "structure": {"cell": {"a": 3.939, "b": 13.114, "c": 13.488}, "sites": [["Y", "4a", 0, 0, 0], ["Y", "4c", 0, 0.4269, 0.25], ["Y", "8f", 0, 0.2663, 0.6158], ["In", "4c", 0, 0.1076, 0.25], ["S", "8f", 0, 0.3661, 0.0582]], "relaxed_in": "r²SCAN+rVV10", "starting_structure": "a calculated one from the Alexandria database"}, "ground_state": {"method": "r²SCAN+rVV10", "program": "our DFT code", "energy_above_hull_meV_per_atom": 6, "magnetic_order": "none"}, "notes_on_the_results": {"notes": ["Part of Y 4d lies far down, among the s bands, which pull its lower mark down to −8.1 eV, so that isn't given as a value.", "Within 1.5 eV of the Fermi level the density of states, per eV and atom and averaged over about 0.1 eV, is highest (0.84) at −1.45 eV. It stays above half of that from −1.83 to −1.07 eV, which reaches beyond those 1.5 eV. Within 1.5 eV of the Fermi level it is lowest (0.29) at −1.00 eV."]}, "run_times": {"this_property": ["Our DFT code, r²SCAN+rVV10 single point with density of states (14 atoms, 300 k-points, 1,445-point k-mesh for the density of states, spin-polarised): 2.3 min on 16 vCPUs (Intel Xeon)."]}}